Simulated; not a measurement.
{"property": "capture of carriers at a defect's level", "host": "4H-SiC", "formula": "SiC", "space_group": "P6_3mc", "defect": "C on a site of Si next to an interstitial C", "symbol": "C_Si–C_i", "level": "(+2/+1)", "lies_on": "the quasi-cubic site of Si", "series": ["Capture at the levels of C_Si–C_i in 4H-SiC", "Capture at the (+2/+1) level of C_Si in 4H-SiC, alone and with a neighbouring defect", "Capture at the (+2/+1) level of C_i in 4H-SiC, alone and with a neighbouring defect"], "method": "Every value is calculated by DFT, and not measured, in our plane-wave PAW DFT code. Each is under its method's name: the screened hybrid HSE06; DD-r²SCAN, which is r²SCAN with a share of 1/ε∞ = 0.151 of unscreened exact exchange; the middle-range hybrid HISS; or plain r²SCAN, whose gap is too narrow. The cell has 160 sites, on r²SCAN's lattice, with a shifted 2×2×2 k-mesh and smooth cutoffs centred on 390 eV (HSE06, DD-r²SCAN, HISS and r²SCAN). Each charge's start came from a search of many sites, shapes and spins in r²SCAN and HSE06, on an earlier build. HSE06 relaxed those starts. To find two states that a downhill path joins, one charge's structure is then given the other charge and relaxed. Each method relaxed both states at those spins, and followed each along the line through the minima, with closed shells kept unpolarised. Lower electronic states were searched for at both minima's structures, and not at the other points. The points take a looser SCF tolerance than the default, which moved a test's energy by under 0.2 meV. Where the carrier leaves its orbital on the defect, the difference of the two curves is extended as a straight line. Levels have Kumagai and Oba's correction (Phys. Rev. B 89, 195205), and count from that method's own band edges. The ions beyond the cell are added, as a second vibration that a point charge displaces, to the relaxation energies, Huang–Rhys factors, light, barriers and cross-sections. Cross-sections follow Alkauskas, Yan and Van de Walle (Phys. Rev. B 90, 075202), on each method's anharmonic curves. All take HSE06's electron–phonon coupling with the bands within 26 meV of the edge, uncorrected for the cell's charge, and a point charge's Sommerfeld factor at HSE06's harmonic mean mass. That analysis is by our own code. There is no spin–orbit coupling, dispersion term, vibrational entropy or narrowing of the gap by vibrations.", "lab_check": {"result": "This kind missed most of the marks that were set before it was compared with measurements. Only its levels passed. The figures are HSE06's, mostly for Si, Ge and GaN, and no gate oxide or silicon nitride was checked.", "levels": "Passed in HSE06 and DD-r²SCAN, and missed in the other two. 55 of 57 were found, and missed by 0.13 eV on average (10% of the gap), and by up to 0.67. DD-r²SCAN's missed by 0.13, HISS's by 0.18 and r²SCAN's by 0.28. Differences within a host missed by 0.14 eV, which is 90% of their mean size, though those over 0.2 eV had the right sign in 93% of pairs. The only three in oxides (Ga₂O₃ and ZnO) were all about 0.4 eV too shallow (34 to 71% of their depth). HSE06's gaps of GaN and AlN are 8% too narrow, and the other hybrids' 5 to 16% too wide. Oxides' gaps may be further off.", "relaxation_energies": "Missed. 20 were too large by 0.17 eV on average (53% of the measured mean), as an offset and not a factor, and the other hybrids' were larger still. In GaN about 0.07 eV of that comes from how the measured ones are defined. Changes within a host were good to 28%, and those over 0.1 eV had the right sign in 96% of pairs. Ten phonon energies were 37% too low, largely as they leave out the ions beyond the cell.", "light": "Missed. All 16 energies were too low, by 0.45 eV on average (17%; DD-r²SCAN's missed by 12% and HISS's by 11%) and by up to 1.3 in ZnO, though changes over 0.2 eV within a host all had the right sign. Ten widths in GaN were within 11% on average, but their order was unreliable.", "cross_sections": "Missed badly. 30 of 44 got a value. The 16 that release under three times their relaxation energy were off by a median factor of 10, and by up to 10⁵. The other 14 were off by a median factor of about 6,000, and by up to 10¹⁰ or more, nearly all too low, as were all 7 at attractive centres.", "barriers": "Missed. The cross-sections' own had a value for only 11, which missed by 0.02 eV on average, or as much as their size. Of the 16 classical barriers on the curves, 8 were under 0.1 eV, and the rest were 0.12 to 2.3 eV. So a high barrier or a small cross-section here doesn't show that the real capture is slow."}, "known_error": "A random sample, of 69 levels of 25 defects, was repeated in HSE06 in a cell about twice as large, at one k-point. In gaps over 2 eV the levels moved by 0.3% of the gap on average, the relaxation energies by 1.5% of their mean and the barriers by 5% of theirs. In narrower gaps those were 1.3%, 7% and 27%, the last mostly in a few cases. Cross-sections typically moved under twofold, but at worst by over 10⁵ (in Ge). By the later, fuller set of those repeats, about one in nine distances between the minima, and one in seven Huang–Rhys factors, moved by 10% or more. Searching 26 crossings in all coordinates changed their barriers by about 20% of their mean, and lowered 5 by over 0.1 eV. In a small cell, VASP's HSE06 repeated 172 sums of the two relaxation energies to 0.3% of their mean in the wider gaps, and to 0.5% in the narrower. In one more it ended in another electronic state, and was 55% higher. A barrier that rests on an extended curve is rough. Searching 61 defects again, with three times the random moves, found a lower state at 7 of their 183 stable charges (4%).", "definitions": "Q is the mass-weighted distance along the straight line from the higher charge's minimum (x = 0) to the lower's (x = 1). A charge's relaxation energy is its energy at the other's structure above its own minimum. Its phonon energy is from the cell's curvature along Q about that minimum, and its Huang–Rhys factor counts the phonons in its relaxation. A barrier on the curves is the least classical energy at which the two states meet, with the carrier at its band's edge. Tunnelling or a crossing off the line can make a real activation energy far lower, and a repulsive centre's field adds to it. Marcus's is (released − λ)²/4λ, for the mean relaxation energy λ, where the two are within twofold. A capture is inverted if it releases more than the final charge's relaxation energy. Light's energies are vertical ones, between the level and that band's edge. They're given where they lie in the gap and both charges keep the carrier on the defect, and don't show that it glows. A width is at half height, for a Gaussian. It takes one vibration along the line for all those in the cell, and so is narrower than they would give wherever soft and stiff ones both take part. A cross-section is for direct capture by many phonons alone, into one final structure, and is the coefficient over √(3kT/m), with the density-of-states mass. It leaves out capture through excited or hydrogen-like states, other vibrations, Auger capture and light, so a real one can be far larger. The carrier is taken to be in its band, though many oxides trap holes by themselves. A host's atom between the sites, with an empty site beside it, has sometimes just swung aside by about 1 Å, with its bonds whole. A small v is a vacancy.", "notes_with_values_in_HSE06_unless_they_name_another_method": ["Some of these results are doubtful; see the notes after them."], "band_gap_eV": {"HSE06": 3.14, "DD-r²SCAN": 3.5, "HISS": 3.68, "r²SCAN": 2.61}, "level_above_valence_band_eV": {"HSE06": 1.13, "DD-r²SCAN": 1.18, "HISS": 1.3, "r²SCAN": 0.74}, "distance_between_the_minima_u½Å": {"HSE06": 0.78, "DD-r²SCAN": 0.78, "HISS": 0.79, "r²SCAN": 0.76}, "longest_move_of_an_atom_Å": {"HSE06": 0.1, "DD-r²SCAN": 0.1, "HISS": 0.1, "r²SCAN": 0.1}, "part_of_each_relaxation_energy_from_ions_beyond_the_cell_eV": 0.09, "states": [{"charge": 2, "net_spin_μB": 0, "structure_in_HSE06": "One C lies 0.69 Å from a 4-fold site of Si, with 3 C at 1.40 to 1.46 Å. One C lies 0.71 Å from a 4-fold site of Si, with 3 C at 1.40 to 1.46 Å. Those two atoms are 1.40 Å apart.", "relaxation_energy_eV": {"HSE06": 0.49, "DD-r²SCAN": 0.5, "HISS": 0.54, "r²SCAN": 0.45}, "phonon_energy_meV": {"HSE06": 75, "DD-r²SCAN": 76, "HISS": 78, "r²SCAN": 74}, "Huang_Rhys_factor": {"HSE06": 6.1, "DD-r²SCAN": 6.2, "HISS": 6.5, "r²SCAN": 5.7}}, {"charge": 1, "net_spin_μB": 1, "structure_in_HSE06": "One C lies 0.73 Å from a 4-fold site of Si, with 3 C at 1.40 to 1.52 Å. One C lies 0.68 Å from a 4-fold site of Si, with 3 C at 1.40 to 1.47 Å. Those two atoms are 1.40 Å apart.", "relaxation_energy_eV": {"HSE06": 0.41, "DD-r²SCAN": 0.43, "HISS": 0.46, "r²SCAN": 0.39}, "phonon_energy_meV": {"HSE06": 68, "DD-r²SCAN": 69, "HISS": 71, "r²SCAN": 67}, "Huang_Rhys_factor": {"HSE06": 5.5, "DD-r²SCAN": 5.7, "HISS": 5.9, "r²SCAN": 5.2}}], "electron_capture": {"reaction": "C_Si–C_i(+2) + e⁻ → C_Si–C_i(+1)", "centre": "attractive", "energy_released_eV": {"HSE06": 2.01, "DD-r²SCAN": 2.32, "HISS": 2.39, "r²SCAN": 1.87}, "barrier_rests_on_an_extended_curve_in": "HSE06, DD-r²SCAN, HISS and r²SCAN", "barrier_on_the_curves_eV": {"DD-r²SCAN": "over 2.5", "HISS": "over 2.5"}, "Marcus's_barrier_eV": {"HSE06": 1.34, "DD-r²SCAN": 1.86, "HISS": 1.79, "r²SCAN": 1.23}, "emitted_light_eV": {"HSE06": 1.6, "DD-r²SCAN": 1.89, "HISS": 1.93, "r²SCAN": 1.47}, "its_width_at_0_K_eV": {"HSE06": 0.41, "DD-r²SCAN": 0.42, "HISS": 0.43, "r²SCAN": 0.4}, "absorbed_light_that_frees_the_carrier_eV": {"HSE06": 2.51, "DD-r²SCAN": 2.83, "HISS": 2.92, "r²SCAN": 2.32}, "doubts_on_the_cross_section": "In HSE06 the capture releases over three times its relaxation energy, where one vibration gives far too little, and other routes usually take over. An attractive centre often captures much faster through its hydrogen-like states.", "direct_multiphonon_cross_section_at_300_K_cm²": {"HSE06": 2.7e-21, "DD-r²SCAN": 2.4e-24, "HISS": 3.4e-24, "r²SCAN": 1.6e-20}, "its_range_among_the_hybrids_in_decades": 3.1, "in_HSE06": {"coupling_eV_per_u½Å": 0.098, "coupling_taken_at": "C_Si–C_i(+1)", "Sommerfeld_factor_at_300_K": 19.0, "coefficient_at_300_K_cm³_per_s": 5.3e-14, "cross_section_cm²": {"150 K": 3.1e-21, "450 K": 5.2e-21}, "its_activation_energy_near_300_K_eV": 0.02}}, "hole_capture": {"reaction": "C_Si–C_i(+1) + h⁺ → C_Si–C_i(+2)", "centre": "repulsive", "energy_released_eV": {"HSE06": 1.13, "DD-r²SCAN": 1.18, "HISS": 1.3, "r²SCAN": 0.74}, "barrier_on_the_curves_eV": {"r²SCAN": 0.04}, "Marcus's_barrier_eV": {"HSE06": 0.25, "DD-r²SCAN": 0.27, "HISS": 0.32, "r²SCAN": 0.06}, "emitted_light_eV": {"HSE06": 0.63, "DD-r²SCAN": 0.68, "HISS": 0.76, "r²SCAN": 0.29}, "its_width_at_0_K_eV": {"HSE06": 0.49, "DD-r²SCAN": 0.49, "HISS": 0.51}, "absorbed_light_that_frees_the_carrier_eV": {"HSE06": 1.54, "DD-r²SCAN": 1.61, "HISS": 1.76, "r²SCAN": 1.13}, "direct_multiphonon_cross_section_at_300_K_cm²": {"HSE06": 4.1e-21, "DD-r²SCAN": 3.2e-21, "HISS": 2e-21, "r²SCAN": 1.6e-20}, "its_range_among_the_hybrids_in_decades": 0.3, "in_HSE06": {"coupling_eV_per_u½Å": 0.0088, "coupling_taken_at": "C_Si–C_i(+1)", "Sommerfeld_factor_at_300_K": 0.0028, "coefficient_at_300_K_cm³_per_s": 3.8e-14, "cross_section_cm²": {"150 K": 5.5e-22, "450 K": 1.3e-20}, "its_activation_energy_near_300_K_eV": 0.07}}, "agreement_between_methods": {"the_level_lies": {"in the gap's lower half": "HSE06, DD-r²SCAN, HISS and r²SCAN"}, "the_lower_barrier_on_the_curves_is": {"the hole's": "HSE06, DD-r²SCAN, HISS and r²SCAN"}, "the_electron's_capture_is": {"inverted": "HSE06, DD-r²SCAN, HISS and r²SCAN"}, "the_hole's_capture_is": {"inverted": "HSE06, DD-r²SCAN, HISS and r²SCAN"}, "range_of_λ_among_the_hybrids_as_percent_of_its_mean": 10}, "atoms_in_HSE06": {"orbital_that_takes_the_carrier": "By Löwdin's projections at x = 0.5 and one k-point, which can make like atoms differ, it has 51% on C1 (mostly p), and 4% on the half of the atoms that is furthest from the defect.", "bonds_and_near_distances_that_change_most_Å_from_+2_to_+1": ["C5–C1 1.458 → 1.516", "C3–C1 1.457 → 1.515", "C3–Si4 2.038 → 1.985", "C5–Si3 2.038 → 1.985", "Si2–C3 1.939 → 1.889", "Si1–C5 1.939 → 1.890"], "columns": "atom | place at x = 0, in Å from the defect's middle | move to x = 1, in Å | moments at x = 0 and 1, in μB | Bader charges likewise", "nearest_atoms": ["C1 | -0.50 -0.29 -0.40 | -0.07 -0.04 0.06 | 0.00 0.45 | -0.01 -0.08", "C2 | 0.50 0.29 0.40 | -0.04 -0.03 0.01 | 0.00 0.04 | -0.04 -0.04", "C3 | -1.53 0.70 -0.69 | -0.04 0.04 -0.02 | 0.00 0.05 | -1.77 -1.97", "C4 | 1.53 0.88 -0.45 | -0.02 -0.01 0.02 | 0.00 0.02 | -1.78 -1.84", "Si1 | -0.05 -1.79 -2.62 | 0.02 -0.01 0.03 | 0.00 0.03 | 2.85 2.86", "Si2 | -1.58 0.85 -2.63 | 0.00 0.02 0.02 | 0.00 0.03 | 2.85 2.86", "Si3 | 1.52 -2.61 -0.01 | -0.02 0.00 -0.01 | 0.00 0.01 | 2.80 2.81", "Si4 | -1.50 2.62 -0.01 | -0.01 -0.02 -0.01 | 0.00 0.01 | 2.80 2.81"]}, "curves_in_HSE06": {"columns": "x | Q in u½Å | the cell's energy in eV above its own minimum, of C_Si–C_i(+2) | of C_Si–C_i(+1). Brackets mark a point that the curve leaves out, as one charge's electrons are changing their state there or before it, and a dash one that wasn't obtained.", "points": ["-2.55 | -1.99 | 2.589 | –", "-1.86 | -1.45 | 1.394 | –", "-1.21 | -0.95 | 0.598 | –", "-0.59 | -0.46 | 0.141 | (0.587)", "0.00 | 0.00 | 0.000 | 0.326", "0.25 | 0.20 | 0.026 | 0.185", "0.50 | 0.39 | 0.102 | 0.083", "0.75 | 0.59 | 0.228 | 0.021", "1.00 | 0.78 | 0.403 | 0.000", "1.65 | 1.29 | 1.072 | 0.144", "2.32 | 1.81 | 2.068 | 0.604", "3.00 | 2.35 | 3.325 | 1.401", "3.72 | 2.91 | (4.740) | 2.595"]}, "host_crystal": {"primitive_cell_Å": ["3.0779 0.0000 0.0000", "-1.5390 2.6655 0.0000", "0.0000 0.0000 10.0772"], "supercell_matrix": [[0, 4, 0], [2, -1, -1], [-5, -2, 0]], "nearest_image_Å": 12.3, "means_over_directions_in_r²SCAN": {"optical_permittivity": 6.64, "static_permittivity": 10.0, "mean_longitudinal_optical_phonon_meV": 121}, "masses_of_one_band_and_valley_in_HSE06": {"electron": {"density_of_states": 0.35, "harmonic_mean": 0.34}, "hole": {"density_of_states": 1.6, "harmonic_mean": 0.68}}}, "notes_on_the_results": {"notes_with_values_in_HSE06_unless_they_name_another_method": ["This C_Si–C_i(+2) lies 0.04 eV above the lowest that was found at that charge. The level between the two charges' lowest states is at 1.17 eV from the valence band's edge."]}, "run_times": ["HSE06 relaxation and search for lower electronic states in our DFT code, 3 runs (161 atoms): 18 to 26 s each on one H100.", "HSE06 in our DFT code: both charges' relaxations, the points of both curves, and the searches for lower electronic states (161 atoms): 148 s on one H100.", "HSE06 relaxation of the perfect supercell, and band edges in the primitive cell, in our DFT code (160 atoms): 12 s on one H200.", "HSE06 electron–phonon couplings with the band edges in our DFT code (161 atoms): 71 s on one H100.", "DD-r²SCAN in our DFT code: both charges' relaxations, the points of both curves, and the searches for lower electronic states (161 atoms): 192 s on one H100.", "DD-r²SCAN relaxation of the perfect supercell, and band edges in the primitive cell, in our DFT code (160 atoms): 15 s on one H100.", "HISS in our DFT code: both charges' relaxations, the points of both curves, and the searches for lower electronic states (161 atoms): 236 s on one H100.", "HISS relaxation of the perfect supercell, and band edges in the primitive cell, in our DFT code (160 atoms): 33 s on one H200.", "r²SCAN in our DFT code: both charges' relaxations, the points of both curves, and the searches for lower electronic states (161 atoms): 1,003 s on 32 vCPUs (AMD EPYC 9755).", "r²SCAN relaxation of the perfect supercell, and band edges in the primitive cell, in our DFT code (160 atoms): 17 s on 32 vCPUs (AMD EPYC)."]}